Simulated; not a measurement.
{"formula": "KZn4As2P", "space_group": "P4/mmm", "property": "refractive index and optical absorption", "method": {"name": "r²SCAN by independent particles, moved to HSE06's gap, without excitons, local fields, phonons or spin–orbit coupling", "program": "dft", "known_error": "In our tests on 54 crystals with direct gaps over 1.2 eV, it missed the refractive index measured below the gap by 3% on average, while Abbe numbers were about a quarter too high, and absorption near the edge was often only half the measured."}, "caution": "Some of these results are doubtful; see the notes after them.", "structure": {"cell": {"a": 4.086, "c": 10.085}, "sites": [["K", "1a", 0, 0, 0], ["Zn", "4i", 0, 0.5, 0.3449], ["As", "2h", 0.5, 0.5, 0.2059], ["P", "1b", 0, 0, 0.5]], "relaxed_in": "r²SCAN", "starting_structure": "a calculated one, made by putting other elements into a structure from the Materials Project or the Crystallography Open Database and relaxing it with the learned potential PET-OMat"}, "values": {"refractive_index_at_long_wavelengths": 3.13, "electronic_permittivity": 9.78, "refractive_index_at_589_nm": 3.61, "refractive_index_at_589_nm_by_polarisation": {"across c": 3.63, "along c": 3.56}, "birefringence_at_long_wavelengths": 0.082, "birefringence_at_589_nm": 0.079, "abbe_number": null, "onset_of_direct_absorption_at_1_per_μm_eV": 1.89, "onset_above_band_gap_eV": 1.21, "onset_of_direct_absorption_at_10_per_μm_eV": 2.75, "direct_absorption_at_589_nm_per_μm": 2.7, "efficiency_of_an_ideal_solar_cell_0.5_μm_thick_by_direct_absorption_percent": 9.3}, "ground_state": {"method": "r²SCAN", "program": "dft", "energy_above_hull_meV_per_atom": 10, "magnetic_order": "none"}, "notes_on_the_results": {"notes": ["Every transition is moved up by 0.44 eV, which makes the least direct gap 0.68 eV, as in HSE06. That is also its band gap, to within 0.02 eV.", "The transition across r²SCAN's least direct gap, at Γ, is weak: its Kane energy 2|p|²/m is 0.02 eV, as a mean over polarisations (0.03 across c and 0.00 along c). That is summed over the 2 transitions within about 0.03 eV of the lowest. The first transition at that point whose mean Kane energy is 1 eV or more lies 1.17 eV higher.", "Direct absorption that is under 1 per μm, but can still matter in a thick piece, begins at the least direct gap of 0.68 eV.", "The polarisations' onsets lie close together: their spread, from where one reaches 1 per μm to where all do, is 0.07 eV.", "Up to 8 eV, the mean ε₂, smoothed by 0.1 eV, has a peak of 20 at 4.8 eV.", "Light of 589 nm lies above the direct gap, so the index there is the real part of a complex one, which we haven't tested and which can change fast with the wavelength. The mean index rises by 0.3755 from 656 to 486 nm, for an Abbe number of 7.0, which doesn't count, since the crystal absorbs at or near those wavelengths.", "Sunlight (AM1.5G) offers 61.1 mA/cm² above the band gap of 0.67 eV, of which a film 500 nm thick on a mirror, with no reflection at its front, absorbs 26.9. With only the radiative loss of a perfect absorber with that gap, a film's efficiency would be 9.3%. That is as uncertain as the absorption near the edge.", "The shift exceeds the gap that it corrects, so the strength of the absorption near the edge is uncertain.", "Spin–orbit coupling, which is left out, narrows the least direct gap by 0.08 eV, and may move the onsets by as much.", "The onsets share the error of HSE06's gap. In our tests on 27 semiconductors to which it gave under 1 eV, HSE06 missed the measured gap by 0.2 eV on average.", "The remaining notes are on the crystal's structure and ground state.", "In r²SCAN, a gap as narrow as this crystal's is often half the real one, or less."]}, "run_times": {"this_property": ["HSE06 single point with band energies, 6 runs (8 atoms, 147 k-points): from 19 s (bands at 5 k-points) to 31 s (bands at 6 k-points) on 16 vCPUs, summing to 2.4 min.", "r²SCAN single point with independent-particle optics (8 atoms, 196 k-points, 98-point k-mesh for the optics, 79 bands, k·p interpolation between the k-points): 23 s on 4 vCPUs (AMD EPYC).", "r²SCAN single point with independent-particle optics (8 atoms, 196 k-points, 1 k-point for the optics, 11 empty bands): 10 s on 4 vCPUs (AMD EPYC).", "Together these used 40 vCPU-minutes."]}}